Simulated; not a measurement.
{"formula": "SrMg2Bi2", "space_group": "P-3m1", "property": "a calculation that gave no result", "of": {"calculation": "a search for hops in a learned potential", "settings": {"ion": "Bi", "by": "interstitial"}}, "method": {"name": "a search for hops in a learned potential, for the crystal as relaxed in r²SCAN+rVV10", "program": "UPET 0.3.1, and the DFT code"}, "notes": ["The remaining notes are on the crystal's structure and ground state.", "The ground state's two gaps alone don't show whether spin–orbit coupling has inverted the bands.", "Without spin–orbit coupling, the gap in r²SCAN+rVV10 of a compound of Pb, Bi or Po can be far wider than the real one, as it is in PbTe and Bi₂Te₃.", "With spin–orbit coupling a gap in r²SCAN+rVV10 is usually too narrow, unless the bands are inverted, so it needn't be nearer the real one than the gap without."], "structure": {"cell": {"a": 4.798, "c": 7.936}, "sites": [["Sr", "1a", 0, 0, 0], ["Mg", "2d", "1/3", "2/3", 0.3742], ["Bi", "2d", "1/3", "2/3", 0.7467]], "relaxed_in": "r²SCAN+rVV10", "starting_structure": "a calculated one from the Materials Project"}, "ground_state": {"method": "r²SCAN+rVV10", "program": "dft", "energy_above_hull_meV_per_atom": 0, "magnetic_order": "none"}, "notes_on_the_results": {"notes": ["No barrier is given for interstitial Bi, since the learned potential PET-MAD lets the extra Bi bond to another, as a neutral atom would and an ion wouldn't, so it may have missed the ion's own hops. So DFT had no sound path to calculate. The search ran in the learned potential PET-MAD, in a supercell of 45 atoms that repeats every 11.5 Å, with the crystal's lattice held. The interstitial and its saddles were then relaxed again in a cell of 315 atoms (23.4 Å), whose energies are given. The potential has no notion of charge. The interstitial is at (0.00, 0.00, 0.50), with 6 Mg at 3.10 Å and 6 Bi at 3.44 to 3.48 Å. Energies are counted from the interstitial's lowest form. The hops are one of 4.80 Å along a, with its saddle at 0.87 eV; one in which 2 atoms move together, by 3.39 and 3.39 Å, at 0.93 eV. As the potential relaxes them, without DFT, the hops that it followed to a saddle cross the crystal in the ab plane at 0.87 eV. That figure doesn't count as a value. Every barrier, place, length and energy here, but the perfect crystal's, comes from structures that the learned potential relaxed and DFT didn't. In the supercell the potential has 0.94 eV for the saddle that limits its own easiest path, and on the same structures, with no atom moved, a second potential, PET-OMat, has 0.69 eV."]}, "run_times": {"this_calculation": ["The learned potential PET-MAD, relaxations and nudged elastic bands for an interstitial's hops, then single points of the smaller cell in PET-OMat (46 atoms, at least 2 paths, minima and saddles relaxed again with 316 atoms): 2.4 min on 16 vCPUs (AMD EPYC)."]}}